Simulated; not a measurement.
{"reaction": "In(iPr-amd)3 + H2O → In(OH)(iPr-amd)2 + HiPr-amd", "what": "Exchange of iPr-amd in tris(N,N'-diisopropylacetamidinato)indium with H2O, in the gas", "ligands": {"iPr-amd": "N,N'-diisopropylacetamidinato", "OH": "hydroxo"}, "about": "Each species is calculated as one uncharged molecule in vacuum, in its lowest form found, whatever its form in a real solid, liquid or vapour. Molecules are chosen to fill series, and some have never been made.", "series": ["Exchange of iPr-amd in M(iPr-amd)3 with H2O, in the gas", "Exchange of X in InX3 with H2O, in the gas"], "method": {"program": "The DFT code, in Gaussian basis sets, with all electrons and scalar relativity (X2C).", "structures": "Shapes, conformers and spins were searched with the learned potential OrbMol-v2. The lowest few of each spin were then relaxed in PBE0-D3(BJ), which also gave the harmonic vibrations. That used x2c-TZVPPall on C and H, and the energies' basis on other atoms.", "energies": "Single points on those structures, each with a search for lower electronic states, in x2c-TZVPPall (quadruple zeta from K on) with added diffuse functions, and with no counterpoise correction. Open shells are unrestricted, and so is a singlet where that lowers it. Each species has the spin that is lowest in ωB97M-V, which is the main method. ωB97M(2) is a double hybrid.", "thermal_terms": "An ideal gas at 1 bar, of rigid rotors with PBE0-D3(BJ)'s unscaled harmonic vibrations. The entropy of modes under about 100 cm⁻¹ is damped by Grimme's formula. Only one conformer counts, so entropies and free energies of floppy molecules are rough. All the methods share these terms, and the spin–orbit shift.", "charges_and_bond_orders": "Intrinsic charges and spin populations come from the DFT code's own form of intrinsic atomic orbitals, and bond orders are Wiberg–Mayer indices in similar orbitals.", "spin_orbit_coupling": "Its shift is that of self-consistent two-component PBE0, in a triple-zeta basis with spin–orbit core potentials on heavy atoms. A light degenerate radical has its first-order lowering instead, and a free F, Cl or Br atom has its hydride's shift plus that lowering (an atom's from the DFT code's built-in PBE atom)."}, "check_against_measurements": "This reaction counts as unchecked, as the check had too few cases like it. On 30 measured exchange enthalpies (nearly all the mean, per ligand, of replacing all of a centre's halides, methyls or hydrides with HF or water), ωB97M-V is off by a mean of 5 kJ/mol (11%), and passes the marks that were set beforehand.", "check_of_the_search": "Of 139 random reactions that were searched again, with 2.5 times the effort and other random starts, 0 of 263 species and 2 of 32 saddles came out over 4 kJ/mol lower. The largest fall in a barrier was 41 kJ/mol (13%). The reaction enthalpies moved by a mean of 0.1 kJ/mol (0.04%). That leaves out 1 whose repeat hadn't ended.", "products_less_reactants": {"enthalpy_at_298_K_kJ_per_mol": {"ωB97M-V": 52.5, "PBE0-D3(BJ)": 45.1, "r²SCAN-D4": 41.8, "ωB97M(2)": 49.1}, "agreement": "The 4 values agree on its sign. They span 11 kJ/mol, or 20% of ωB97M-V's.", "its_parts_kJ_per_mol": {"ωB97M-V electronic energy": 51.3, "spin–orbit shift": -0.1, "PBE0-D3(BJ) zero-point energy": 4.4, "heating to 298 K": -3.2}, "PBE0-D3(BJ)_entropy_at_298_K_J_per_mol_K": 90, "ωB97M-V_Gibbs_energy_at_1_bar_kJ_per_mol": {"298 K": 26, "500 K": 6, "700 K": -13}, "D3(BJ)_dispersion's_part_of_PBE0's_value_kJ_per_mol": 53.3}, "barrier": {"path": "One step, in the reactant's spin, in which one molecule of the co-reactant binds to the centre, and passes a hydrogen to the leaving ligand's donor atom. No other mechanism was searched, and one may be faster. Any complex of the two reactants isn't calculated here. Where a Lewis acid meets a base such as NH3 or H2O, the barrier from their complex can be higher by 100 kJ/mol or more.", "search": "It's the lowest found in 48 tries with the learned potential OrbMol-v2, refined in PBE0-D3(BJ). Only the potential's own saddle, which lies close by, was followed downhill to both sides. ", "check_against_measurements": "This kind of step is unchecked, as the check had no such case. A check on 9 measured activation energies (of β-hydride elimination from alkyls of B, Al and Ga, and of the decay of SiH4, Si2H6 and GeH4) missed its marks, as only 5 gave a saddle in PBE0. With ωB97M-V added for such saddles, 9 of the same cases give one, and ωB97M-V is off by a mean of 10 kJ/mol (6.3%), and most on Si2H6, whose saddle lies under its products. Its changes between like molecules are 83% off, and too few are clear for a verdict.", "notes": ["In enthalpy the saddle lies below the separate products, so parting those takes more than this barrier."], "from_the_separate_reactants_to_the_saddle_without_tunnelling": {"enthalpy_at_298_K_kJ_per_mol": {"ωB97M-V": 3.8, "PBE0-D3(BJ)": 1.4, "r²SCAN-D4": -7.7, "ωB97M(2)": 6.7}, "agreement": "The 4 values disagree on its sign. They span 14 kJ/mol.", "its_parts_kJ_per_mol": {"ωB97M-V electronic energy": 5.3, "spin–orbit shift": 0.0, "PBE0-D3(BJ) zero-point energy": 6.4, "heating to 298 K": -8.0}, "PBE0-D3(BJ)_entropy_at_298_K_J_per_mol_K": -171, "ωB97M-V_Gibbs_energy_at_1_bar_kJ_per_mol": {"298 K": 55, "500 K": 88, "700 K": 120}, "D3(BJ)_dispersion's_part_of_PBE0's_value_kJ_per_mol": -11.9}, "saddle_in_PBE0-D3(BJ)": {"imaginary_wavenumber_cm⁻¹": 200, "breaking": [{"bond": "O–H", "length_Å": 1.108, "order": 0.5}, {"bond": "In–N", "length_Å": 3.114, "order": 0.02}], "forming": [{"bond": "N–H", "length_Å": 1.381, "order": 0.35}, {"bond": "In–O", "length_Å": 2.272, "order": 0.32}], "moving_hydrogen's_intrinsic_charge_e": 0.33, "centre's_intrinsic_charge_e": 1.04, "atoms_Å": "In 0.000 0.000 0.000; C -4.000 -1.943 0.735; C -3.529 -0.613 0.151; C -3.565 -0.675 -1.364; N -2.202 -0.249 0.600; C -1.960 0.158 1.838; C -3.031 0.373 2.868; N -0.690 0.384 2.095; C -0.177 0.837 3.363; C 0.564 2.157 3.206; C 0.728 -0.227 3.973; H -3.356 -2.755 0.394; H -3.976 -1.938 1.825; H -5.023 -2.163 0.419; H -4.251 0.161 0.453; H -4.553 -0.984 -1.710; H -3.332 0.297 -1.794; H -2.831 -1.394 -1.732; H -2.932 -0.351 3.679; H -4.027 0.280 2.446; H -2.935 1.368 3.304; H -1.004 1.005 4.061; H -0.088 2.922 2.786; H 0.946 2.502 4.170; H 1.402 2.042 2.517; H 1.178 0.127 4.904; H 0.165 -1.137 4.186; H 1.528 -0.478 3.275; C -0.445 -3.309 2.011; C 0.241 -3.404 0.652; C -0.706 -3.961 -0.396; N 0.755 -2.112 0.248; C 2.005 -1.742 0.481; C 3.076 -2.736 0.821; N 2.222 -0.445 0.371; C 3.548 0.135 0.430; C 4.072 0.245 1.859; C 3.546 1.512 -0.213; H -1.264 -2.590 1.965; H 0.257 -2.968 2.773; H -0.845 -4.279 2.316; H 1.069 -4.115 0.750; H -1.494 -3.240 -0.617; H -1.176 -4.881 -0.041; H -0.179 -4.185 -1.324; H 2.978 -3.056 1.861; H 2.990 -3.623 0.193; H 4.070 -2.316 0.692; H 4.249 -0.484 -0.147; H 3.421 0.895 2.446; H 5.079 0.670 1.870; H 4.108 -0.725 2.355; H 2.963 2.210 0.391; H 4.562 1.903 -0.283; H 3.126 1.472 -1.220; C -1.988 4.432 -2.511; C -2.508 3.168 -1.836; C -3.084 3.484 -0.462; N -1.464 2.187 -1.664; C -1.114 1.293 -2.554; C -1.674 1.328 -3.953; N -0.243 0.342 -2.202; C 0.343 -0.495 -3.244; C 1.830 -0.699 -3.006; C -0.364 -1.836 -3.366; H -1.601 4.217 -3.508; H -2.777 5.183 -2.604; H -1.176 4.861 -1.920; H -3.326 2.762 -2.445; H -3.897 4.209 -0.535; H -3.461 2.575 0.008; H -2.308 3.897 0.186; H -2.578 1.930 -3.996; H -0.951 1.779 -4.637; H -1.906 0.331 -4.322; H 0.255 0.022 -4.203; H 2.351 0.258 -2.965; H 2.006 -1.224 -2.068; H 2.264 -1.290 -3.816; H -0.280 -2.379 -2.426; H -1.424 -1.712 -3.590; H 0.084 -2.444 -4.155; O 0.357 2.244 0.007; H -0.489 2.349 -0.700; H 1.147 2.428 -0.504"}}, "rates": {"method": "Transition-state theory for this one path, with no tunnelling or recrossing, for a free precursor molecule in 100 Pa of the co-reactant. It's capped where the step or its reverse would outrun the collisions of hard spheres 5 Å across. Where the two bind by over about 90 kJ/mol, most of the precursor can be held as their complex, and reacts more slowly than this. It's the forward rate alone, in the high-pressure limit, so a small molecule at a reactor's pressure can be far slower, and a surface far faster. The rates aren't checked against measurements, and an error of 10 kJ/mol changes one 8-fold at 300 °C. The methods share their entropies, whose error can be tenfold too, and isn't in the spread.", "200 °C": {"log10_of_the_rate_per_s": {"ωB97M-V": 0.8, "PBE0-D3(BJ)": 1.0, "r²SCAN-D4": 2.0, "ωB97M(2)": 0.4}, "spread_across_methods_in_powers_of_ten": 1.6, "in_ωB97M-V": {"set_by": "the saddle", "ΔH_kJ_per_mol": 3, "log10_of_the_prefactor_of_exp(−ΔH/RT)_per_s": 1.1}}, "300 °C": {"log10_of_the_rate_per_s": {"ωB97M-V": 1.0, "PBE0-D3(BJ)": 1.2, "r²SCAN-D4": 2.0, "ωB97M(2)": 0.7}, "spread_across_methods_in_powers_of_ten": 1.3, "in_ωB97M-V": {"set_by": "the saddle", "ΔH_kJ_per_mol": 3, "log10_of_the_prefactor_of_exp(−ΔH/RT)_per_s": 1.2}}, "400 °C": {"log10_of_the_rate_per_s": {"ωB97M-V": 1.1, "PBE0-D3(BJ)": 1.3, "r²SCAN-D4": 2.0, "ωB97M(2)": 0.9}, "spread_across_methods_in_powers_of_ten": 1.1, "in_ωB97M-V": {"set_by": "the saddle", "ΔH_kJ_per_mol": 3, "log10_of_the_prefactor_of_exp(−ΔH/RT)_per_s": 1.4}}}, "species": [{"species": "In(iPr-amd)3", "name": "tris(N,N'-diisopropylacetamidinato)indium", "formula": "C24H51InN6", "spin": "singlet", "starts_relaxed": {"by the learned potential": 56, "by DFT, until clearly higher": 1}, "in_PBE0-D3(BJ)": {"bonds_to_the_centre": [{"ligand": "iPr-amd", "count": 3, "binds": "by 2 of its 2 possible donor atoms", "distances_Å": {"In–N": [2.241, 2.269]}, "sum_of_those_bonds'_orders": 0.85, "ligand's_intrinsic_charge_e": -0.34}], "angles_degrees": {"N–In–N": [59, 96, 97, 100, 101, 110, 111, 149, 157, 158]}, "centre's_charge_e": {"intrinsic": 1.01, "Bader": 1.81}, "dipole_moment_D": 0.11, "highest_filled_level_eV": -5.37, "orbital_gap_eV": 5.12, "zero_point_energy_kJ_per_mol": 1925.4, "entropy_at_298_K_J_per_mol_K": 975, "strongest_harmonic_infrared_bands_[cm⁻¹,km/mol]": [[1581, 493], [1598, 1179], [3045, 267], [3123, 307], [3130, 342]], "atoms_Å": "In 0.000 0.000 0.000; C -3.716 -2.436 0.512; C -3.371 -1.009 0.101; C -3.332 -0.883 -1.412; N -2.100 -0.578 0.636; C -1.947 -0.061 1.843; C -3.025 -0.052 2.886; N -0.757 0.467 2.057; C -0.278 0.922 3.338; C 0.306 2.319 3.200; C 0.757 -0.049 3.895; H -2.960 -3.129 0.138; H -3.751 -2.540 1.598; H -4.686 -2.737 0.108; H -4.173 -0.348 0.460; H -4.288 -1.173 -1.853; H -3.103 0.142 -1.707; H -2.554 -1.527 -1.825; H -2.762 -0.732 3.700; H -3.983 -0.366 2.481; H -3.138 0.945 3.314; H -1.108 0.976 4.053; H -0.456 3.031 2.879; H 0.729 2.667 4.145; H 1.100 2.316 2.450; H 1.155 0.304 4.850; H 0.317 -1.035 4.047; H 1.583 -0.152 3.189; C 0.028 -3.449 1.975; C 0.807 -3.315 0.672; C 0.039 -3.934 -0.486; N 1.079 -1.929 0.388; C 2.258 -1.351 0.513; C 3.510 -2.136 0.771; N 2.233 -0.037 0.378; C 3.415 0.785 0.258; C 3.997 1.160 1.617; C 3.063 2.031 -0.535; H -0.901 -2.880 1.909; H 0.607 -3.056 2.812; H -0.217 -4.494 2.183; H 1.747 -3.869 0.783; H -0.876 -3.366 -0.668; H -0.237 -4.969 -0.271; H 0.631 -3.917 -1.402; H 3.494 -2.543 1.784; H 3.586 -2.976 0.080; H 4.401 -1.522 0.668; H 4.190 0.248 -0.308; H 3.268 1.731 2.194; H 4.896 1.771 1.502; H 4.258 0.273 2.197; H 2.300 2.610 -0.011; H 3.940 2.667 -0.675; H 2.660 1.765 -1.513; C -0.198 4.168 -0.380; C -1.210 3.155 -0.898; C -2.382 3.021 0.064; N -0.591 1.868 -1.106; C -0.338 1.353 -2.296; C -0.578 2.126 -3.559; N 0.118 0.115 -2.260; C 0.609 -0.629 -3.393; C 1.933 -1.291 -3.038; C -0.408 -1.663 -3.858; H 0.630 4.287 -1.081; H -0.662 5.145 -0.224; H 0.215 3.832 0.573; H -1.605 3.536 -1.847; H -2.857 3.989 0.238; H -3.130 2.331 -0.330; H -2.034 2.626 1.020; H -1.646 2.318 -3.674; H -0.074 3.093 -3.522; H -0.240 1.590 -4.442; H 0.805 0.048 -4.233; H 2.675 -0.544 -2.753; H 1.797 -1.966 -2.192; H 2.320 -1.863 -3.884; H -0.618 -2.370 -3.052; H -1.347 -1.185 -4.141; H -0.033 -2.226 -4.716"}}, {"species": "H2O", "name": "water", "formula": "H2O", "smiles": "O", "spin": "singlet"}, {"species": "In(OH)(iPr-amd)2", "name": "bis(N,N'-diisopropylacetamidinato)(hydroxo)indium", "formula": "C16H35InN4O", "spin": "singlet", "starts_relaxed": {"by the learned potential": 60, "by DFT, until clearly higher": 2}, "in_PBE0-D3(BJ)": {"bonds_to_the_centre": [{"ligand": "OH", "count": 1, "distances_Å": {"In–O": 2.014}, "bond_order": 0.72, "relaxed_force_constant_N_per_m": 257, "ligand's_intrinsic_charge_e": -0.52}, {"ligand": "iPr-amd", "count": 1, "binds": "by 2 of its 2 possible donor atoms", "distances_Å": {"In–N": [2.188, 2.279]}, "sum_of_those_bonds'_orders": 0.89, "ligand's_intrinsic_charge_e": -0.31}, {"ligand": "iPr-amd", "count": 1, "binds": "by 2 of its 2 possible donor atoms", "distances_Å": {"In–N": [2.196, 2.24]}, "sum_of_those_bonds'_orders": 0.91, "ligand's_intrinsic_charge_e": -0.29}], "angles_degrees": {"N–In–N": [59, 60, 107, 108, 113, 158], "N–In–O": [98, 104, 123]}, "centre's_charge_e": {"intrinsic": 1.13, "Bader": 1.81}, "dipole_moment_D": 3.82, "highest_filled_level_eV": -5.81, "orbital_gap_eV": 5.48, "zero_point_energy_kJ_per_mol": 1317.1, "entropy_at_298_K_J_per_mol_K": 788, "strongest_harmonic_infrared_bands_[cm⁻¹,km/mol]": [[1465, 144], [1545, 135], [1573, 176], [1592, 1037], [3127, 318]], "atoms_Å": "In 0.000 0.000 0.000; O 0.666 1.031 -1.597; H 0.861 0.455 -2.336; C -2.033 -3.742 -1.283; C -0.849 -2.935 -1.805; C -1.278 -2.026 -2.945; N -0.243 -2.131 -0.771; C 0.624 -2.584 0.114; C 1.039 -4.019 0.223; N 1.107 -1.649 0.918; C 1.992 -1.884 2.032; C 1.405 -1.254 3.288; C 3.382 -1.339 1.735; H -2.470 -4.354 -2.076; H -1.733 -4.404 -0.469; H -2.807 -3.074 -0.901; H -0.112 -3.640 -2.214; H -0.423 -1.493 -3.361; H -1.750 -2.600 -3.745; H -1.996 -1.282 -2.591; H 2.122 -4.102 0.312; H 0.599 -4.467 1.117; H 0.714 -4.598 -0.638; H 2.081 -2.962 2.210; H 1.252 -0.184 3.134; H 2.069 -1.391 4.144; H 0.437 -1.699 3.524; H 3.331 -0.266 1.535; H 3.808 -1.822 0.854; H 4.058 -1.498 2.579; C -3.928 -0.252 0.079; C -3.135 -0.089 1.366; C -2.955 -1.424 2.080; N -1.851 0.496 1.072; C -1.307 1.508 1.736; C -2.089 2.340 2.704; N -0.030 1.692 1.468; C 0.705 2.907 1.729; C 2.191 2.598 1.676; C 0.342 3.985 0.713; H -3.380 -0.888 -0.619; H -4.899 -0.713 0.269; H -4.086 0.714 -0.402; H -3.701 0.578 2.027; H -2.419 -1.289 3.022; H -2.371 -2.103 1.455; H -3.918 -1.894 2.294; H -2.406 1.729 3.551; H -1.499 3.170 3.084; H -2.987 2.738 2.231; H 0.478 3.279 2.738; H 2.454 2.213 0.687; H 2.461 1.851 2.423; H 2.781 3.497 1.860; H -0.718 4.239 0.774; H 0.543 3.616 -0.295; H 0.922 4.895 0.880"}}, {"species": "HiPr-amd", "name": "N,N'-diisopropylacetamidine", "formula": "C8H18N2", "smiles": "CC(=NC(C)C)NC(C)C", "spin": "singlet"}], "run_times": ["search over shapes, conformers and spins, with the learned potential OrbMol-v2, 4 runs (3 to 82 atoms): 13 to 2,431 s each on 4 vCPUs (AMD EPYC).", "PBE0-D3(BJ) relaxations and vibrations, in the DFT code (82 atoms): 85 s on one H200.", "single points in four functionals, with PBE0's charges and bond orders, in the DFT code, 2 runs (82 to 85 atoms): 69 to 77 s each on one H200.", "PBE0-D3(BJ) relaxations and vibrations, in the DFT code (3 atoms): 7 s on 4 vCPUs (AMD EPYC).", "single points in four functionals, with PBE0's charges and bond orders, in the DFT code (3 atoms): 13 s on 4 vCPUs (AMD EPYC).", "PBE0-D3(BJ) relaxations and vibrations, in the DFT code (57 atoms): 1,101 s on 32 vCPUs (AMD EPYC).", "single points in four functionals, with PBE0's charges and bond orders, in the DFT code (57 atoms): 619 s on 32 vCPUs (AMD EPYC).", "PBE0-D3(BJ) relaxations and vibrations, in the DFT code (28 atoms): 95 s on 16 vCPUs (AMD EPYC).", "single points in four functionals, with PBE0's charges and bond orders, in the DFT code (28 atoms): 60 s on 16 vCPUs (AMD EPYC).", "PBE0 single points without and with spin–orbit coupling, in the DFT code, 2 runs (82 to 85 atoms): 53 to 108 s each on 32 vCPUs (AMD EPYC, Intel Xeon).", "PBE0 single points without and with spin–orbit coupling, in the DFT code (3 atoms): 3 s on 4 vCPUs (AMD EPYC).", "PBE0 single points without and with spin–orbit coupling, in the DFT code (57 atoms): 71 s on 16 vCPUs (AMD EPYC).", "PBE0 single points without and with spin–orbit coupling, in the DFT code (28 atoms): 14 s on 8 vCPUs (AMD EPYC).", "search for the saddle point, with the learned potential OrbMol-v2 (85 atoms): 11,198 s on 4 vCPUs (AMD EPYC).", "PBE0-D3(BJ) saddle search and vibrations, in the DFT code (85 atoms): 98 s on one H200."]}